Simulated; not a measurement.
{"formula": "IrBi4", "space_group": "R-3m", "property": "plasma frequency and Fermi velocity", "method": {"name": "r²SCAN+rVV10", "program": "The DFT code and BoltzTraP2 26.3.1", "known_error": "In our tests on 28 metals, its plasma frequencies missed the measured ones by 13% in the median and were mostly too high, most of all in the magnets Fe and FeSn, at 1.7 and 2.6 times the measured."}, "notes": ["BoltzTraP2 interpolated the bands from 1029 irreducible k-points. The sums over the Fermi surface are at 300 K, without spin–orbit coupling. The plasma frequency is Drude's, unscreened. All electrons are taken to have one mean free path λ, which isn't calculated. Correlations that make electrons heavier are left out."], "values": {"plasma_frequency_eV": 1.42, "rms_fermi_velocity_1e5_m_per_s": 3.31, "resistivity_times_mean_free_path_1e-16_ohm_m2": 93.8, "lowest_plasma_frequency_eV": 1.41, "highest_plasma_frequency_eV": 1.42, "resistivity_times_mean_free_path_along_best_axis_1e-16_ohm_m2": 92.3, "resistivity_times_mean_free_path_along_worst_axis_1e-16_ohm_m2": 94.6}, "structure": {"cell": {"a": 26.141, "c": 7.252}, "sites": [["Ir", "9d", 0.5, 0, 0.5], ["Ir", "18f", 0.1686, 0, 0], ["Bi", "18h", 0.0556, 0.9444, 0.8311], ["Bi", "18h", 0.0885, 0.9115, 0.2478], ["Bi", "36i", 0.0469, 0.4594, 0.7785], ["Bi", "36i", 0.0594, 0.2355, 0.6879]], "relaxed_in": "r²SCAN+rVV10", "starting_structure": "a measured one from the Crystallography Open Database"}, "ground_state": {"method": "r²SCAN+rVV10", "program": "dft", "energy_above_hull_meV_per_atom": 66, "magnetic_order": "none"}, "notes_on_the_results": {"notes": ["The plasma frequency is 1.42 eV in the ab plane and 1.41 along c, with a root mean square of 1.42. On their own k-mesh, these sums have 0.22 states per eV and atom at the Fermi level.", "The resistivity times λ is 94.6 × 10⁻¹⁶ Ω m² in the ab plane and 92.3 along c, with a harmonic mean of 93.8."]}, "run_times": {"this_property": ["r²SCAN+rVV10 single point with band energies, 13 runs (45 atoms, 54 k-points): from 47 s (bands at 15 k-points) to 12 min (bands at 343 k-points) on 16 vCPUs (AMD EPYC), summing to 90 min.", "BoltzTraP2, band interpolation and Boltzmann transport, 6 runs (45 atoms): from 3 s (11 bands, 15 irreducible k-points) to 11 s (12 bands, 1,029 irreducible k-points) on 4 vCPUs, summing to 27 s.", "Together these used 24 vCPU-hours."]}}